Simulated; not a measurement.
{"formula": "Sc2SiSe", "space_group": "Cmcm", "property": "vacancy", "of": {"defect": "Si vacancy", "charge": 0}, "method": {"name": "r²SCAN supercell, relaxed in a fixed cell", "program": "dft", "known_error": "In 25 pure metals the vacancy's energy was 0.3 eV from the measured one on average and up to 1.1 eV off; no alloy or metallic compound was checked, and of magnetic compounds only two oxides, whose O vacancies were 0.3 and 0.9 eV too high."}, "notes": ["It is in a supercell of 72 atoms that repeats every 11.3 Å.", "In the compound the chemical potential of Si is at most its element's, and wherever it is lower, the vacancy costs less by as much."], "structure": {"cell": {"a": 3.881, "b": 21.044, "c": 3.757}, "sites": [["Sc", "4c", 0, 0.0634, 0.25], ["Sc", "4c", 0, 0.3306, 0.25], ["Si", "4c", 0, 0.46, 0.25], ["Se", "4c", 0, 0.1918, 0.25]], "relaxed_in": "r²SCAN", "starting_structure": "a calculated one from the Alexandria database"}, "values": {"formation_energy_with_its_atom_put_in_its_element_eV": 2.6, "the_same_with_no_atom_moved_eV": 2.78, "element_as": "Si (space group Fd-3m)", "change_of_net_moment_muB": 0.0}, "ground_state": {"method": "r²SCAN", "program": "dft", "energy_above_hull_meV_per_atom": 4, "magnetic_order": "none"}, "notes_on_the_results": {"notes": ["Relaxing moves the nearest atoms: 2 Si by 0.01 Å outwards; 7 Sc by between 0.06 Å inwards and 0.30 Å outwards.", "A learned potential (PET-OMat) gave DFT its first guess, and found no other low minimum by pushing the atoms around this vacancy. From the undistorted crystal, DFT reached the same energy."]}, "run_times": {"this_property": ["The learned potential PET-OMat, relaxations of a supercell with a vacancy (71 atoms, 1 defect position): 30 s on 16 vCPUs (AMD EPYC).", "r²SCAN relaxation in a fixed cell, 3 runs (16 k-points): from 48 s (72 atoms, 4 steps) to 62 s (71 atoms, 5 steps) on 16 vCPUs (AMD EPYC), summing to 2.8 min.", "r²SCAN single point, 6 runs (71 atoms): from 28 s (16 k-points) to 2.6 min (5×5×5 k-mesh) on 16 vCPUs (AMD EPYC), summing to 10 min.", "r²SCAN single point (8 atoms, 1,125 k-points): 12 s on 16 vCPUs (AMD EPYC).", "r²SCAN single point (8 atoms, 144 k-points): 14 s on 4 vCPUs (Intel Xeon Platinum 8375C).", "Together these used 3.7 vCPU-hours.", "Its runs, timed or not, include those on the perfect crystal, but not any shared ones behind its element's energy."]}}